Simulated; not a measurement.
{"formula": "BaSnGeO5", "space_group": "C2/c", "property": "electronic permittivity and Born charges", "method": {"name": "HSE06 perturbation theory, with the ions held, on the structure from r²SCAN", "program": "dft", "known_error": "In our tests of HSE06 on 19 crystals without moments, the electronic permittivity was typically 2% from the measured one, and at worst 35% too low."}, "notes": ["The indices and the reflectance, at normal incidence, hold well below the gap and above the vibrations, and the polarisability is by Clausius and Mossotti's relation. A single permittivity is a mean over directions, and the single index and the reflectance follow from the mean electronic permittivity. The principal indices are listed lowest first, and the birefringence is their spread.", "Tensors have x along a and y in the plane of a and b, and a Born tensor is that of the atom at its site's listed position, with a row for each direction of the field. An element's sites are numbered in the structure's order.", "The structure's stability wasn't tested in HSE06.", "The values leave out spin–orbit coupling.", "The remaining notes are on the crystal's structure and ground state.", "The gap in r²SCAN is typically 20 to 30% too narrow, by our tests."], "caution": "Some of these results are doubtful; see the notes after them.", "values": {"electronic_permittivity": 3.45, "refractive_index": 1.86, "principal_refractive_indices": [1.828, 1.855, 1.885], "birefringence": 0.057, "reflectance_below_the_gap": 0.09, "electronic_polarisability_Å3_per_formula_unit": 12.4, "electronic_permittivity_tensor": [[3.35, 0, 0.03], [0, 3.55, 0], [0.03, 0, 3.43]], "born_charges_e": [{"site": "Ba", "mean": 2.69, "tensor": [[2.67, 0, 0.14], [0, 3.01, 0], [0.11, 0, 2.39]]}, {"site": "Sn", "mean": 4.38, "tensor": [[4.28, 0.43, -0.13], [0.43, 4.41, -0.1], [0.36, 0.15, 4.44]]}, {"site": "Ge", "mean": 3.36, "tensor": [[3.15, 0, 0.38], [0, 3.66, 0], [-0.21, 0, 3.27]]}, {"site": "O1", "mean": -2.07, "tensor": [[-1.57, 0, 0.6], [0, -2.05, 0], [0.45, 0, -2.59]]}, {"site": "O2", "mean": -2.1, "tensor": [[-1.96, 0.31, 0.16], [0.34, -2.38, -0.47], [0.21, -0.46, -1.96]]}, {"site": "O3", "mean": -2.08, "tensor": [[-2.31, -0.56, -0.66], [-0.47, -2.13, -0.27], [-0.57, -0.32, -1.8]]}]}, "structure": {"cell": {"a": 7.101, "b": 9.57, "c": 7.412, "beta": 113.46}, "sites": [["Ba", "4e", 0, 0.3382, 0.25], ["Sn", "4a", 0, 0, 0], ["Ge", "4e", 0, 0.6918, 0.25], ["O", "4e", 0, 0.0688, 0.25], ["O", "8f", 0.096, 0.2026, 0.6099], ["O", "8f", 0.1896, 0.4205, 0.9142]], "relaxed_in": "r²SCAN", "starting_structure": "a calculated one from the Alexandria database"}, "ground_state": {"method": "r²SCAN", "program": "dft", "energy_above_hull_meV_per_atom": 19, "magnetic_order": "none"}, "notes_on_the_results": {"notes": ["Those differ slightly, which adds to the error of any difference between the runs, and can by itself fail a check.", "The field's k-mesh was a little too coarse. So HSE06's response is corrected by two thirds of the change that r²SCAN shows from that mesh to a converged one, since HSE06's electronic permittivity changed by about that share in our tests. Uncorrected, the mean electronic permittivity is 3.42."]}, "run_times": {"this_property": ["HSE06 single point (16 atoms, 16 k-points): 21 s on 16 vCPUs (Intel Xeon).", "HSE06 DFPT permittivity and Born charges with their ground state (16 atoms, 16 k-points): 18 min on 16 vCPUs (Intel Xeon).", "r²SCAN DFPT permittivity and Born charges with their ground state (16 atoms, 16 k-points): 54 s on 16 vCPUs (Intel Xeon).", "r²SCAN DFPT permittivity and Born charges with their ground state (16 atoms, 45 k-points, further k-points of its own for the field's response): 21 s on 16 vCPUs (AMD EPYC).", "Together these used 5.3 vCPU-hours."]}}